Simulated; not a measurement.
{"formula": "K6SnF12", "space_group": "R-3", "property": "relaxed structure and formation energy", "method": {"name": "r²SCAN", "program": "dft", "known_error": "On oxides and halides in our tests, it missed measured formation enthalpies by 0.07 eV per atom and volumes by 1% on average. Its competing phases and elements may have used any of our builds. Put on one zero, their energies agreed within 0.13 meV per atom in nine of ten, but about one magnetic run in fifty ended in another state."}, "notes": ["The values with spin–orbit coupling rest on a further run, with no atom moved and the spins started along c. All the others leave it out.", "The hull is built from a list of measured and predicted phases of these elements, in the same method. Most of those were relaxed by a learned potential and then loosely by DFT, which in a few left the potential's cell as it was.", "The states at the Fermi level are averaged over about 0.1 eV.", "A label such as F1 counts that element's sites, in the structure's order.", "The formation energy is relative to bcc K, grey Sn and F₂ molecules.", "Our list of phases has no other structure of this formula, so none was compared.", "r²SCAN can give a metal moments that are too large, or that the real one lacks, and can choose the wrong order."], "caution": "Some of these results are doubtful; see the notes after them.", "values": {"formation_energy_eV_per_atom": -2.625, "energy_above_hull_meV_per_atom": 54, "cohesive_energy_eV_per_atom": 3.62, "band_gap_eV": 0.0, "states_at_fermi_level_per_eV_per_atom": 0.68, "unenhanced_sommerfeld_coefficient_mJ_per_K2_per_mol_of_atoms": 1.61, "density_g_per_cm3": 2.65, "volume_Å3_per_atom": 19.14, "magnetic_order": "ferromagnetic", "kind_of_order_is_decided_in_this_method": false, "net_moment_μB_per_formula_unit": 2.0, "formation_energy_with_spin_orbit_eV_per_atom": -2.624, "band_gap_with_spin_orbit_eV": 0.0, "states_at_fermi_level_with_spin_orbit_per_eV_per_atom": 0.68, "dimensions_of_bonding": 3, "is_polar": false, "nearest_neighbours_Å": {"Sn–F": 1.98, "F–F": 2.36, "K–F": 2.57}, "neighbours": {"K": "7 F at 2.57 to 2.89 Å", "Sn": "6 F at 1.98 Å [SnF₆ octahedron]", "F1": "1 Sn at 1.98 Å and 3 K (1 at 2.71, 1 at 2.79 and 1 at 2.89 Å)", "F2": "1 F at 2.36 Å and 4 K (1 at 2.57, 2 at 2.60 and 1 at 2.64 Å)"}, "shortest_distances_of_other_pairs_Å": {"K–Sn": 3.91, "K–K": 3.92}, "lowest_mixture_of_other_formulas": [{"formula": "K2SnF6", "space_group": "P-3m1", "share_of_atoms": 0.474, "formation_energy_eV_per_atom": -2.989, "structure_is_from": "the Materials Project"}, {"formula": "KF2", "space_group": "I4/mmm", "share_of_atoms": 0.316, "formation_energy_eV_per_atom": -2.048, "structure_is_from": "our own calculations"}, {"formula": "KF", "space_group": "Fm-3m", "share_of_atoms": 0.21, "formation_energy_eV_per_atom": -2.929, "structure_is_from": "the Materials Project"}], "energy_above_that_mixture_meV_per_atom": 54}, "structure": {"cell": {"a": 11.016, "c": 10.381}, "sites": [["K", "18f", 0.0722, 0.2634, 0.6505], ["Sn", "3a", 0, 0, 0], ["F", "18f", 0.0459, 0.1674, 0.8948], ["F", "18f", 0.0708, 0.2521, 0.3961]], "relaxed_in": "r²SCAN", "before_relaxation": {"source": "a calculated one from the Alexandria database", "space_group": "R-3", "cell": {"a": 11.215, "c": 10.607}, "sites": [["K", "18f", 0.0696, 0.2605, 0.6515], ["Sn", "3a", 0, 0, 0], ["F", "18f", 0.0483, 0.1678, 0.8954], ["F", "18f", 0.068, 0.251, 0.3975]]}}, "notes_on_the_results": {"notes": ["DFT reaches this structure both by itself and after a learned potential has taken the relaxation's first steps. No distortion of lower symmetry was looked for, except any that an order of spins or orbitals brings, so the crystal may be unstable against one.", "The magnetic order is undecided, since the lowest states are too close to rank with confidence.", "Any gap is under 0.05 eV. Its Fermi level lies less than 0.1 eV above a gap of about 1.1 eV, with 1 electron between them for every 19 atoms, and less than 0.1 eV below a gap of about 4.6 eV, with 2 holes between them for every 19 atoms. The crystal's carriers and moments are those of holes in its anions' p bands. A functional without exact exchange spreads such holes too far, and so can a hybrid on the same symmetric structure. A real crystal would probably trap them, on single anions or in bonds between two, and not be a magnetic metal."]}, "run_times": {"relaxation_and_ground_state": ["The learned potential PET-MAD, first guess at the structure, which DFT may not use (19 atoms): 11 s on 4 vCPUs (Intel Xeon).", "r²SCAN single point, 12 runs (spin-polarised): from 10 s (19 atoms, 54 k-points, light settings) to 4.0 min (38 atoms, 162 k-points) on 16 vCPUs, summing to 8.0 min.", "r²SCAN single point, 2 runs (19 atoms): 13 s (3×3×3 k-mesh, spin-polarised) and 14 s (54 k-points, light settings) on 4 vCPUs (Intel Xeon).", "r²SCAN relaxation, 2 runs (19 atoms, spin-polarised): 15 s (54 k-points, 5 steps) and 24 s (5×5×5 k-mesh, 6 steps) on 16 vCPUs (Intel Xeon).", "r²SCAN single point, 3 runs (19 atoms, 54 k-points, spin-polarised, light settings): 27 s to 3.6 min each on 16 vCPUs (Intel Xeon), summing to 7.5 min.", "r²SCAN single point with band energies, 2 runs (19 atoms, 324 k-points, spin-polarised): 42 s (bands at 18 k-points) and 48 s (bands at 108 k-points) on 16 vCPUs (Intel Xeon).", "r²SCAN single point with density of states (19 atoms, 54 k-points, 432-point k-mesh for the density of states, spin-polarised): 23 s on 16 vCPUs (Intel Xeon).", "r²SCAN+SOC single point with density of states (19 atoms, 54 k-points, 432-point k-mesh for the density of states): 6.2 min on 16 vCPUs (Intel Xeon).", "Together these used 6.5 vCPU-hours."]}}